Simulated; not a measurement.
{"formula": "Rb2Se2", "space_group": "P-62m", "property": "Seebeck coefficient against doping and temperature", "of": {"carriers": "electrons"}, "method": {"name": "Boltzmann equation at a constant relaxation time, on HSE06's bands with spin–orbit coupling, as our own script fitted them to its levels and r²SCAN's", "program": "The DFT code and BoltzTraP2 26.3.1", "known_error": "In our only tests with gaps over 1 eV in r²SCAN, on three oxides and TiCoSb, whose gaps reach 2.2 eV, it fell short of all 14 measured coefficients, typically by a third. Our checks add no k-points between the lines that a note describes, so a value can occasionally be off by several times what they show, above all where many bands cross near an edge, as in a supercell."}, "notes": ["Each mass is that of one parabolic band with as many electrons and the same conductivity or Seebeck coefficient.", "While one sign of carrier conducts, the coefficient depends on how the relaxation time changes with energy, and not on its length. The second set of values has scattering in proportion to the density of states, which in doped crystals missed measurements by more, nearly always falling short, and sometimes had the wrong sign.", "Doping only moves the Fermi level in the static crystal's bands, which is crude at 10²¹ per cm³. Phonon drag and polarons are left out, and whether the crystal can be so doped or so heated isn't calculated.", "The remaining notes are on the crystal's structure and ground state.", "A real form can lie above another if it is made at high pressure or temperature. DFT can also misrank two forms, as r²SCAN puts rutile above anatase, and hcp Co above bcc.", "The gap in r²SCAN+rVV10 is typically 20 to 30% too narrow, by our tests."], "caution": "Some of these results are doubtful; see the notes after them.", "structure": {"cell": {"a": 9.272, "c": 6.145}, "sites": [["Rb", "3f", 0.3134, 0, 0], ["Rb", "3g", 0.6479, 0, 0.5], ["Se", "2e", 0, 0, 0.3045], ["Se", "4h", "1/3", "2/3", 0.1969]], "relaxed_in": "r²SCAN+rVV10", "starting_structure": "a calculated one from the Materials Project"}, "values": {"net_doping_per_cm3": [1e+18, 1e+19, 1e+20, 1e+21], "seebeck_coefficient_microvolt_per_K": {"300 K": [-467, -274, -116, -58], "600 K": [-584, -388, -209, -92], "900 K": [-659, -462, -273, -117]}, "seebeck_coefficient_with_scattering_by_density_of_states_microvolt_per_K": {"300 K": [-409, -217, -64, -25], "600 K": [-504, -307, -129, -67], "900 K": [-573, -376, -192, -103]}, "seebeck_coefficient_by_axis_microvolt_per_K": {"a": {"300 K": [-449, -255, -87, null], "600 K": [-527, -330, -140, null], "900 K": [-572, -374, -180, null]}, "c": {"300 K": [-470, -277, -119, -59], "600 K": [-591, -395, -216, -95], "900 K": [-666, -469, -280, -119]}}, "conductivity_over_relaxation_time_1e18_per_ohm_m_s": {"300 K": [0.071, 0.71, 6.8, 59], "600 K": [0.067, 0.67, 6.5, 58], "900 K": [0.063, 0.63, 6.2, 57]}, "conductivity_over_relaxation_time_by_axis_1e18_per_ohm_m_s": {"a": {"300 K": [0.015, 0.14, 1.2, null], "600 K": [0.01, 0.1, 0.85, null], "900 K": [0.007, 0.069, 0.59, null]}, "c": {"300 K": [0.18, 1.8, 18, 170], "600 K": [0.18, 1.8, 18, 170], "900 K": [0.18, 1.8, 17, 170]}}, "undoped_seebeck_coefficient_microvolt_per_K": {"900 K": -862}, "undoped_seebeck_coefficient_with_scattering_by_density_of_states_microvolt_per_K": {"900 K": -996}, "undoped_seebeck_coefficient_by_axis_microvolt_per_K": {"a": {"900 K": -625}, "c": {"900 K": -883}}, "undoped_conductivity_over_relaxation_time_1e18_per_ohm_m_s": {"900 K": 0.00032}, "undoped_conductivity_over_relaxation_time_by_axis_1e18_per_ohm_m_s": {"a": {"900 K": 3.8e-05}, "c": {"900 K": 0.00088}}, "undoped_carriers_of_each_sign_per_cm3": {"900 K": 4500000000000000.0}, "fermi_level_above_the_conduction_band_bottom_eV": {"300 K": [-0.07, -0.01, 0.09, 0.3], "600 K": [-0.21, -0.09, 0.05, 0.29], "900 K": [-0.37, -0.19, 0.0, 0.27]}, "conductivity_mass_in_electron_masses": {"300 K": [0.4, 0.4, 0.41, 0.48], "600 K": [0.42, 0.42, 0.43, 0.48], "900 K": [0.44, 0.45, 0.45, 0.49]}, "seebeck_mass_in_electron_masses": {"300 K": [0.82, 0.82, 0.92, 2.0], "600 K": [1.0, 1.0, 1.1, 1.6], "900 K": [1.2, 1.2, 1.3, 1.4]}, "highest_power_factor_over_relaxation_time_1e10_W_per_m_K2_s": {"300 K": 20, "600 K": 50, "900 K": 80}, "doping_at_that_power_factor_per_cm3": {"300 K": 1e+21, "600 K": 9e+20, "900 K": 8e+20}, "seebeck_coefficient_at_that_power_factor_microvolt_per_K": {"300 K": -58, "600 K": -100, "900 K": -134}, "with_a_coefficient_of_at_least_100_microvolt_per_K": {"highest_power_factor_over_relaxation_time_1e10_W_per_m_K2_s": {"300 K": 9.4}, "doping_at_that_power_factor_per_cm3": {"300 K": 1e+20}, "seebeck_coefficient_at_that_power_factor_microvolt_per_K": {"300 K": -101}}, "gap_of_these_bands_eV": 1.74}, "ground_state": {"method": "r²SCAN+rVV10", "program": "dft", "energy_above_hull_meV_per_atom": 14, "magnetic_order": "none"}, "notes_on_the_results": {"notes": ["The bands are r²SCAN's, corrected by a fit to HSE06's own levels at 34 k-points. Near the edges the fit misses a point that is left out of it by about 1 meV, on average.", "The bands have a gap of 1.74 eV, against a gap of 1.10 eV in r²SCAN with spin–orbit coupling.", "Within 0.3 eV of their bottom, the conduction bands have minima at A (one valley), at A (one valley, 0.23 eV higher), at H (2 valleys, 0.26 eV higher) and at L (one valley, 0.30 eV higher). Valleys with a barrier of under 15 meV between them count as one. Where two bands cross, the interpolation can make the crossing look like a valley.", "The sums count the calculated bands' states within 1.2 eV of the band edges, with BoltzTraP2's limit on the Fermi function's argument (fd._FD_XMAX) set to 60. For the second set, our script finds the mean squared velocity at each energy in bins of 0.005 meV, on up to eight randomly shifted k-meshes.", "BoltzTraP2 interpolated the bands from 218 k-points that symmetry leaves distinct, and misses further points near the edges by about 1 meV. The crystal's lattice planes lie up to 8.0 Å apart, so each k-point near a band edge was put on a line of 16 across the zone, at right angles to those planes. As a check, the sums were repeated with lines of half as many, with other random shifts. That changes the given tables of Seebeck coefficients and conductivities by 3% or less, with a coefficient's size taken as at least 86 μV/K and at most 500. The values along an axis are null wherever it conducts under 2% as well as the best, since the fit's errors of a few meV can exceed the bands' own dispersion along it.", "The undoped values hang on the gap, and the coefficient above all on the assumption that electrons and holes have the same relaxation time. At 900 K they hold only for a perfect crystal, since a real one's defects can outnumber so few carriers. At 300 and 600 K so few carriers cross the gap that they aren't given.", "The values without an axis are for grains of all orientations side by side. It can conduct under 5% as well in the plane of a and b as it does at best, so the coefficient there is of little use.", "The highest power factor is sought among the dopings of 10¹⁷ to 10²¹ per cm³ that give the coefficient the carriers' own sign, and leave the Fermi level within 0.5 eV of the gap. At 300 K it is still rising at one of those limits. At 300 K its coefficient is under 100 μV/K in size, so the carriers' own conduction of heat would leave a poor thermoelectric.", "The remaining notes are on the crystal's structure and ground state.", "The crystal lies 14 meV per atom above another structure of this formula, one built by analogy with a form of RbTe, in space group Pbam."]}, "run_times": {"this_property": ["r²SCAN single point, 2 runs (12 atoms): 17 s (36 k-points) and 27 s (96 k-points) on 4 vCPUs (AMD EPYC).", "r²SCAN single point with band energies (12 atoms, 36 k-points, bands at 44 k-points): 20 s on 16 vCPUs (AMD EPYC).", "r²SCAN single point with band energies, 2 runs (12 atoms, 36 k-points): 22 s (bands at 6 k-points) and 25 s (bands at 12 k-points) on 4 vCPUs (AMD EPYC).", "r²SCAN+SOC single point with band energies, 4 runs (12 atoms, 36 k-points): from 10 s (bands at 4 k-points) to 2.3 min (bands at 62 k-points) on 16 vCPUs, summing to 4.5 min.", "Gaussian-process model of a hybrid's correction to the bands, 3 runs: 1 to 2 s each on 4 vCPUs (AMD EPYC), summing to 4 s.", "HSE06+SOC single point with band energies, 3 runs (12 atoms, 12 k-points, light settings): from 6.1 min (bands at 12 k-points) to 9.4 min (bands at 9 k-points) on 32 vCPUs (Intel Xeon), summing to 24 min.", "r²SCAN+SOC single point with band energies, 2 runs (12 atoms, 36 k-points, bands at 57 k-points): 2.6 to 2.7 min each on 16 vCPUs (Intel Xeon).", "BoltzTraP2, band interpolation and Boltzmann transport, 2 runs (12 atoms, 18 bands): 12 s (218 irreducible k-points) and 13 s (155 irreducible k-points) on 4 vCPUs (AMD EPYC).", "BoltzTraP2, band interpolation and search for valleys (12 atoms, 18 bands, 110 irreducible k-points): 3 s on 4 vCPUs (AMD EPYC).", "Together these used 16 vCPU-hours."]}}